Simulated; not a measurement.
{"property": "how strain changes a hop's barrier", "host": "zinc-blende BAs", "formula": "BAs", "defect": "an interstitial Ca", "symbol": "Ca_i", "method": "Plane-wave PAW DFT, in a supercell of 256 sites with one k-point away from Γ, Gaussian smearing of 0.01 eV and no symmetry, at 0 K and without vibrations, dispersion or spin–orbit coupling. The starts are the lowest form and the highest saddle of the lowest path for long-range travel that a search with elastic bands had found in r²SCAN, without strain and with an older build. r²SCAN relaxed the atoms to 0.005 eV/Å without strain, and to 0.01 at each strain of the series. The saddle, to twice those forces, came from a minimum-mode search that tested its curvature and order once but not its ends, and was mostly followed by relaxations across that mode and our own Newton steps along it. HSE06 and PBEsol each moved the atoms again, without strain. Each method has its own lattice and elastic constants, and its cutoff's middle is 450 eV in r²SCAN, 390 eV in HSE06 and 390 eV in PBEsol. Each relaxed cell was searched for lower electronic states. A strained one starts from the unstrained structure and magnetic order, so another form may come lower under strain. Dipoles come from the stress less the perfect supercell's, averaged over the defect's own symmetry. Charged formation energies have Kumagai and Oba's correction, with r²SCAN's static permittivity and its slope in the strain. Their dipoles take the band edge's own slope, in place of the program's estimated offset. A barrier is a plain difference of energies.", "known_error": "This kind missed its check against measurements. The main methods missed five measured migration volumes, all small, by 93% of their mean size on average. Only one was in a host with a gap, germanium, where r²SCAN has the right sign but over twice the size. No saddle's anisotropy was checked. A migration volume can depend on the supercell's size, mostly in oxides and Ge. In r²SCAN a larger supercell changed 13 of 77 migration volumes by over 10% and 0.5 Å³, with a median of 19% among those. Ten of them were among the 32 in oxides, and two among the five in Ge.", "definitions": "Strain and stress are positive in tension. The conventional cell's a lies along x and its b in the plane of x and y, and tensors are listed as xx, yy, zz, yz, xz and xy. The elastic dipole is minus the formation energy's slope in the strain, with the atoms' chemical potentials fixed. The relaxation volume is that energy's slope in the pressure, where 1 Å³ is 6.24 meV/GPa. It's the crystal's change of volume at a fixed number of sites. An atom's listed neighbours are only its nearest, and may leave out bonds that are over about a tenth longer. A charged defect's values depend on where its electrons go, and have the Fermi level tied to the valence band's top unless they name the conduction band. Where a strain splits either edge, dipoles and slopes take its mean. The barrier is the saddle's energy over the lowest form's, which needn't lie beside it, and leaves out the defect's formation. The migration dipole is the saddle's less the mean over the lowest form's orientations, and a positive migration volume means that pressure raises the barrier. Under biaxial strain the crystal is a film on the named plane with a free face, and under uniaxial stress a bar along the named direction with free sides, both by linear elasticity. Slopes are for the printed orientation under each equivalent plane or direction. The series takes at each sign the one that lowers the energy most, as if the defect could turn, and does so for the form and the saddle separately, so it gives the easiest copy of this hop, which needn't be enough for long-range travel. The barrier's slopes hold only while a strain splits the lowest form's orientations by less than kT.", "notes": ["This charge needn't be the stable one at a given Fermi level."], "host_crystal": {"space_group": "F-43m", "a_b_c_Å": {"r²SCAN": [4.785, 4.785, 4.785], "HSE06": [4.771, 4.771, 4.771], "PBEsol": [4.768, 4.768, 4.768]}, "volume_per_atom_Å3": {"r²SCAN": 13.69, "HSE06": 13.58, "PBEsol": 13.55}, "bulk_modulus_GPa": {"r²SCAN": 140, "HSE06": 146, "PBEsol": 140}, "elastic_constants_in_r²SCAN_GPa": {"C11": 289, "C12": 66, "C44": 157}, "band_gap_eV": {"r²SCAN": 1.38, "HSE06": 1.82, "PBEsol": 1.08}, "gap_under_pressure_meV_per_GPa": {"r²SCAN": -7.0, "HSE06": -6.7, "PBEsol": -7.1}}, "lowest_form": {"charge": 2, "net_spin_μB": 0, "structure_in_r²SCAN": {"point_group_within_0.04_Å": "-43m", "in_words": "One Ca lies between the sites, with 4 B at 2.26 Å and 6 As at 2.58 Å.", "nearest_atoms_Å": ["Ca 0.00 0.00 0.00", "B 1.30 1.30 1.30", "B 1.30 -1.30 -1.30", "B -1.30 1.30 -1.30", "B -1.30 -1.30 1.30", "As 0.00 0.00 2.58", "As 0.00 0.00 -2.58", "As 0.00 -2.58 0.00", "As 2.58 0.00 0.00", "As -2.58 0.00 0.00", "As 0.00 2.58 0.00"]}, "Bader_charges_and_volumes_in_r²SCAN": "Ca +1.10 e and 9.5 Å³; the perfect host's As -0.21 e and 18.7 Å³; the perfect host's B +0.21 e and 8.7 Å³", "elastic_dipole_eV": {"r²SCAN": [26.0, 26.0, 26.0, 0.0, 0.0, 0.0], "HSE06": [26.0, 26.0, 26.0, 0.0, 0.0, 0.0], "PBEsol": [24.6, 24.6, 24.6, 0.0, 0.0, 0.0]}, "relaxation_volume_Å3": {"r²SCAN": 29.7, "HSE06": 28.6, "PBEsol": 28.0}, "relaxation_volume_with_the_Fermi_level_at_the_conduction_band_Å3": {"r²SCAN": 27.4, "HSE06": 26.5, "PBEsol": 25.8}}, "saddle": {"charge": 2, "net_spin_μB": 0, "structure_in_r²SCAN": {"point_group_within_0.04_Å": "3m", "in_words": "One Ca lies between the sites, with 3 B at 2.29 Å, 3 As at 2.38 Å, 1 As at 2.96 Å and 3 As at 3.22 Å. The host's other largest moves are As by 0.41 Å, As by 0.41 Å and As by 0.41 Å.", "nearest_atoms_Å": ["Ca 0.00 0.00 0.00", "B 0.64 0.64 2.10", "B 0.64 -2.10 -0.64", "B -2.10 0.64 -0.64", "As -0.80 -0.80 -2.09", "As 2.09 -0.80 0.80", "As -0.80 2.09 0.80", "As 1.71 1.71 -1.71", "As -0.64 -0.64 3.09", "As -0.64 -3.09 0.64", "As -3.09 -0.64 0.64"]}, "Bader_charges_and_volumes_in_r²SCAN": "Ca +1.14 e and 10.1 Å³", "elastic_dipole_eV": {"r²SCAN": [28.7, 28.7, 28.7, 9.8, 9.8, -9.8], "HSE06": [28.6, 28.6, 28.6, 9.8, 9.8, -9.8], "PBEsol": [27.1, 27.1, 27.1, 9.3, 9.3, -9.3]}, "relaxation_volume_Å3": {"r²SCAN": 32.8, "HSE06": 31.5, "PBEsol": 30.9}, "relaxation_volume_with_the_Fermi_level_at_the_conduction_band_Å3": {"r²SCAN": 30.5, "HSE06": 29.4, "PBEsol": 28.6}}, "hop": {"largest_moves_between_its_ends": "Ca by (1.2, 1.2, -1.2) Å", "barrier_eV": {"r²SCAN": 2.31, "HSE06": 2.43, "PBEsol": 2.27}, "migration_dipole_eV": {"r²SCAN": [2.7, 2.7, 2.7, 9.8, 9.8, -9.8], "HSE06": [2.7, 2.7, 2.7, 9.8, 9.8, -9.8], "PBEsol": [2.5, 2.5, 2.5, 9.3, 9.3, -9.3]}, "migration_volume_Å3": {"r²SCAN": 3.1, "HSE06": 2.9, "PBEsol": 2.9}, "slopes_of_the_barrier": {"meV_per_%_of_biaxial_strain": {"(0 0 1), (0 1 0), (1 0 0)": {"r²SCAN": -42, "HSE06": -41, "PBEsol": -38}}, "meV_per_%_of_strain_under_uniaxial_stress": {"[1 1 0], [1 0 -1], [0 1 -1]": {"r²SCAN": 79, "HSE06": 80, "PBEsol": 76}, "[1 -1 0], [0 1 1], [1 0 1]": {"r²SCAN": -120, "HSE06": -120, "PBEsol": -113}}}, "classical_rates_with_an_assumed_prefactor_of_1e13_per_s": {"at_400_°C": {"log10_of_hops_per_s": {"r²SCAN": -4.3, "HSE06": -5.2, "PBEsol": -4.0}, "factor_at_1_GPa_of_pressure": {"r²SCAN": 0.72, "HSE06": 0.73, "PBEsol": 0.73}, "range_of_the_methods_in_decades": 1.2}}}, "agreement_of_the_methods": "Each of the defect's volumes and slopes has 3 methods. Of the 8 that aren't close to zero, they agree on every sign, and their range is a median 6% of the largest size.", "series_in_r²SCAN": {"hydrostatic_pressure": {"volume_change_%": [-1.5, 0.0, 1.5], "pressure_GPa": [2.18, 0.0, -2.04], "lowest_form": {"mean_distance_from_Ca_to_its_4_nearest_B_Å": [2.246, 2.259, 2.272]}, "saddle": {"mean_distance_from_Ca_to_its_3_nearest_B_Å": [2.273, 2.287, 2.301]}, "barrier_eV": [2.351, 2.31, 2.269]}, "biaxial_strain_on_(0 0 1)_unless_another_is_named": {"strain_%": [-2.0, -1.0, 0.0, 1.0, 2.0], "stress_GPa": [-7.02, -3.38, 0.0, 3.12, 6.01], "volume_change_per_unit_strain": 1.54, "lowest_form": {"mean_distance_from_Ca_to_its_4_nearest_B_Å": [2.233, 2.246, 2.259, 2.272, 2.285]}, "saddle": {"mean_distance_from_Ca_to_its_3_nearest_B_Å": [2.258, 2.273, 2.287, 2.302, 2.316]}, "barrier_eV": [2.376, 2.348, 2.31, 2.264, 2.21]}, "uniaxial_stress_along_[1 1 0]_unless_another_is_named": {"strain_%": [-1.0, 0.0, 1.0], "stress_GPa": [-3.29, 0.0, 3.1], "volume_change_per_unit_strain": 0.76, "lowest_form": {"mean_distance_from_Ca_to_its_4_nearest_B_Å": [2.253, 2.259, 2.265]}, "saddle": {"direction": ["[1 1 0]", null, "[1 -1 0]"], "mean_distance_from_Ca_to_its_3_nearest_B_Å": [2.284, 2.287, 2.298]}, "barrier_eV": [2.229, 2.31, 2.189]}}, "run_times": ["r²SCAN relaxation and search for lower states of the perfect supercell, in the DFT code (256 atoms): 276 s on 16 vCPUs (AMD EPYC).", "r²SCAN relaxation and search for lower states, in the DFT code (257 atoms): 350 s on 16 vCPUs (AMD EPYC 9755).", "r²SCAN relaxations and searches for lower states under strain of the perfect supercell, in the DFT code, 4 runs (256 atoms): 374 to 637 s each on 16 vCPUs (AMD EPYC, Intel Xeon).", "r²SCAN relaxations and searches for lower states under strain, in the DFT code (257 atoms): 6,027 s on 16 vCPUs (Intel Xeon Platinum 8259CL).", "r²SCAN saddle search and search for lower states, in the DFT code (257 atoms): 1,579 s on 16 vCPUs (Intel Xeon 6975P-C).", "r²SCAN saddle searches and searches for lower states under strain, in the DFT code (257 atoms): 2,618 s on 16 vCPUs (Intel Xeon 6975P-C).", "HSE06 relaxation and search for lower states of the perfect supercell, in the DFT code (256 atoms): 41 s on one H200.", "HSE06 relaxation and search for lower states, in the DFT code (257 atoms): 44 s on one H100.", "HSE06 saddle search and search for lower states, in the DFT code (257 atoms): 51 s on one H100.", "PBEsol relaxation and search for lower states of the perfect supercell, in the DFT code (256 atoms): 328 s on 16 vCPUs (AMD EPYC 9755).", "PBEsol relaxation and search for lower states, in the DFT code (257 atoms): 209 s on 16 vCPUs (Intel Xeon 6975P-C).", "PBEsol saddle search and search for lower states, in the DFT code (257 atoms): 301 s on 16 vCPUs (AMD EPYC 9755)."]}